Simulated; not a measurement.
{"formula": "ScNi3Ga2", "space_group": "P6/mmm", "property": "orbital make-up of the electronic states", "method": {"name": "r²SCAN, with Löwdin's projections of the states", "program": "our DFT code", "known_error": "In our tests on 61 crystals, our DFT code and VASP agreed within 0.05 eV on a centre and 1 point on a share nine times in ten, but another choice of orbitals often changes a share by 10 to 60% of itself, and typically moves a centre by 0.1 eV, or by 0.3 for an early metal's d and 0.7 for a metal's p."}, "notes": ["Our DFT code projects the states on free atoms' orbitals, made orthogonal by Löwdin's method, and our own script averages over energy, so counts and shares are approximate.", "A shell's centre is the mean energy of the middle 80% of its filled states, over all its element's atoms, and its marks are the means around their 10% and 90% points. Its count includes its share of the bonds, so a formally empty shell has one too.", "Energies are from the Fermi level, and states are counted down to −12 eV, or −17 for Sc 3d, Ga 4s and Ga 4p. A shell may have gaps between its marks, so its centre is a mean and needn't be a level. Weight in a distant band can pull a mark far out, and the centre too.", "Densities of states are of both spins, and are converged to about 5%, except beside narrow peaks and in dips. Those at the Fermi level are averaged over about 0.1 eV, so beside a steep edge they take in its tail.", "The rest of the states lies in shells that aren't named, such as most elements' outer s, or in no orbital, as between the atoms. Most metals' empty p shells aren't projected on, so their neighbours' counts and shares take in part of that weight.", "The d shell of Sc is wide enough to take in part of the neighbours' states, so its weight in the filled states and at the Fermi level can be too high."], "caution": "The crystal's structure or ground state is in some doubt; see the notes after the results.", "structure": {"cell": {"a": 5.024, "c": 3.791}, "sites": [["Sc", "1a", 0, 0, 0], ["Ni", "3g", 0.5, 0, 0.5], ["Ga", "2c", "1/3", "2/3", 0]], "relaxed_in": "r²SCAN", "starting_structure": "a calculated one from the Alexandria database"}, "values": {"filled_shells": {"Sc 3d": {"electrons_per_atom": 1.8, "centre_eV": -2.17, "lower_mark_eV": -6.1, "upper_mark_eV": -0.3}, "Ni 3d": {"electrons_per_atom": 8.8, "centre_eV": -2.13, "lower_mark_eV": -3.6, "upper_mark_eV": -1.0}, "Ga 4s": {"electrons_per_atom": 1.2, "centre_eV": -7.4, "lower_mark_eV": -9.9, "upper_mark_eV": -2.8}, "Ga 4p": {"electrons_per_atom": 2.6, "centre_eV": -3.84, "lower_mark_eV": -7.5, "upper_mark_eV": -0.9}}, "states_at_the_fermi_level_per_eV_per_atom": 0.48, "mean_states_per_eV_per_atom_in_ranges_from_the_fermi_level": {"−1.5 to 0 eV": 1.07, "−0.3 to 0 eV": 0.46, "0 to 0.3 eV": 0.62, "0 to 1.5 eV": 0.65}, "shares_at_the_fermi_level_percent": {"Ni 3d": 44, "Sc 3d": 23, "Ga 4p": 19, "Ga 4s": 2, "the rest": 13}, "states_at_the_fermi_level_per_eV_per_atom_of_its_element": {"Sc 3d": 0.66, "Ni 3d": 0.42, "Ga 4s": 0.024, "Ga 4p": 0.27}}, "ground_state": {"method": "r²SCAN", "program": "our DFT code", "energy_above_hull_meV_per_atom": 53, "magnetic_order": "none"}, "notes_on_the_results": {"notes": ["Within 1.5 eV of the Fermi level the density of states, per eV and atom and averaged over about 0.1 eV, is highest (2.75) at −1.35 eV. It stays above half of that from −1.78 to −1.12 eV, which reaches beyond those 1.5 eV. Within 1.5 eV of the Fermi level it is lowest (0.34) at +1.20 eV.", "The remaining notes are on the crystal's structure and ground state.", "The crystal lies 53 meV per atom above another structure of this formula, one from OQMD in space group P6_3/mmc."]}, "run_times": {"this_property": ["Our DFT code, r²SCAN single point with density of states (6 atoms, 576 k-points, 3,825-point k-mesh for the density of states): 25 s on 4 vCPUs (Intel Xeon)."]}}